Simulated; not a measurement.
{"formula": "C24H30Co2N4O16", "space_group": "P-1", "property": "Bader charges", "method": {"name": "r²SCAN+rVV10, with Bader's analysis of the density", "program": "our DFT code", "known_error": "In our tests on over 100 crystals, our DFT code's and VASP's mean charges of an element differed by 0.01 e in the median, and by about 0.3 e at most, in perchlorates, where our DFT code's match a calculation with all the electrons."}, "notes": ["Sites are numbered by element in the order of the structure's list, and are given only where an element's atoms differ by 0.05 e or more.", "A Bader charge is not an oxidation state: in a salt it's usually smaller, and in an alloy it also counts how the atoms share the space.", "Our own script averages the atoms' charges, and gives any maximum of the density on a bond between two like atoms of a non-metal or metalloid to those atoms.", "The remaining notes are on the crystal's structure and ground state.", "Without a U, the gap in r²SCAN+rVV10 of a compound with moments on an open d shell can be several times too narrow.", "r²SCAN+rVV10 can choose the wrong magnetic order, or give one to a crystal that really has none."], "caution": "Some of these results are doubtful; see the notes after them.", "structure": {"cell": {"a": 6.182, "b": 9.35, "c": 11.965, "alpha": 83.63, "beta": 82.44, "gamma": 83.67}, "sites": [["N", "2i", 0.1072, 0.2744, 0.245], ["N", "2i", 0.0975, 0.8297, 0.3332], ["H", "2i", 0.0245, 0.0478, 0.8852], ["H", "2i", 0.013, 0.113, 0.0757], ["H", "2i", 0.2383, 0.1204, 0.6469], ["H", "2i", 0.2838, 0.5687, 0.0881], ["H", "2i", 0.2702, -0.0095, 0.4905], ["H", "2i", 0.2692, 0.7898, 0.0166], ["H", "2i", 0.32, 0.342, 0.5282], ["H", "2i", 0.3726, 0.5203, 0.4278], ["H", "2i", 0.3583, 0.5019, 0.7422], ["H", "2i", 0.4093, 0.3186, 0.1618], ["H", "2i", 0.4138, 0.1116, 0.4194], ["H", "2i", 0.4259, 0.7551, 0.3201], ["H", "2i", 0.5057, 0.7841, 0.0508], ["H", "2i", 0.4983, 0.0829, 0.1165], ["H", "2i", 0.5375, 0.9261, 0.1792], ["Co", "2i", 0.1496, 0.0478, 0.2819], ["C", "2i", 0.0202, 0.5674, 0.4639], ["C", "2i", 0.0496, 0.4468, 0.8342], ["C", "2i", 0.1068, 0.2021, 0.627], ["C", "2i", 0.1035, 0.675, 0.7276], ["C", "2i", 0.1514, 0.3286, 0.5613], ["C", "2i", 0.1692, 0.5018, 0.1399], ["C", "2i", 0.1372, 0.2957, 0.8739], ["C", "2i", 0.1877, 0.5378, 0.766], ["C", "2i", 0.2409, 0.3623, 0.1814], ["C", "2i", 0.2314, 0.5975, 0.4167], ["C", "2i", 0.2401, 0.776, 0.6486], ["C", "2i", 0.2626, 0.7289, 0.3544], ["O", "2i", 0.0258, 0.9528, 0.8572], ["O", "2i", 0.009, 0.2171, 0.9385], ["O", "2i", 0.1378, 0.896, 0.6149], ["O", "2i", 0.3383, 0.0253, 0.4151], ["O", "2i", 0.3322, 0.2556, 0.8389], ["O", "2i", 0.4228, 0.7946, 0.9858], ["O", "2i", 0.4429, 0.0167, 0.1822], ["O", "2i", 0.4361, 0.7372, 0.6194]], "relaxed_in": "r²SCAN+rVV10", "starting_structure": "a measured one from the Crystallography Open Database"}, "values": {"mean_charges_e": null}, "ground_state": {"method": "r²SCAN+rVV10", "program": "our DFT code", "energy_above_hull_meV_per_atom": 143, "magnetic_order": "antiferromagnetic"}, "notes_on_the_results": {"notes": ["A run for this analysis departs from the ground state's: a moment differs by 1.64 μB. So one of the two isn't converged, or they are in different states. For that reason its figures, which follow, don't count as the crystal's values.", "Bader charges, in e, as each element's mean: N −1.31, H +0.39, Co +1.30, C +0.46 and O −1.26.", "Where an element's atoms differ, their charges by site are: H1 +0.63, H2 +0.63, H3 +0.12, H4 +0.11, H5 +0.63, H6 +0.63, H7 +0.10, H8 +0.08, H9 +0.11, H10 +0.14, H11 +0.64, H12 +0.12, H13 +0.62, H14 +0.65, H15 +0.63, C1 −0.01, C2 −0.02, C3 +0.52, C4 +0.51, C5 −0.01, C6 −0.02, C7 +1.75, C8 +0.00, C9 +0.54, C10 −0.02, C11 +1.76, C12 +0.53, O1 −1.23, O2 −1.29, O3 −1.23, O4 −1.25, O5 −1.28, O6 −1.26, O7 −1.26 and O8 −1.26.", "The atoms' regions have mean volumes, in Å³, of: N 13.0, H 3.5, Co 9.6, C 9.4 and O 16.9.", "The remaining notes are on the crystal's structure and ground state.", "Its volume ends 7% smaller than in the measured structure from which it began. The calculation leaves out thermal and zero-point expansion."]}, "run_times": {"this_property": ["Our DFT code, r²SCAN+rVV10 single point with Bader charges (76 atoms, 64 k-points, spin-polarised): 15 min on 16 vCPUs (Intel Xeon)."]}}